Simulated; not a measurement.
{"formula": "AgCuS", "space_group": "Cmcm", "property": "effective masses", "method": {"name": "r²SCAN without spin–orbit coupling or phonons, as the bare bands' conductivity masses, averaged over each edge's carriers at 300 K", "program": "The DFT code and BoltzTraP2 26.3.1"}, "notes": ["A carrier's mass is the harmonic mean over directions.", "The distance to the next band is the least at one k-point, among the states within 0.1 eV of the edge.", "Coordinates of k are in the reciprocal axes of the conventional cell.", "The remaining notes are on the crystal's structure and ground state.", "r²SCAN puts Cu's and Ag's filled d levels too high, so such a compound's gap is typically 0.6 to 1.1 eV too narrow, and can close."], "caution": "Some of these results are doubtful; see the notes after them.", "values": {"electron_mass_mₑ": 0.67, "electron_masses_by_direction_mₑ": {"along c": 0.55, "along b": 0.56, "along a": 1.1}, "electron_density_of_states_mass_mₑ": 1.0, "effective_density_of_conduction_states_at_300_K_per_cm3": 2.6e+19, "conduction_bottom_at": "near k = (0, 0.07, 0)", "distance_to_the_next_conduction_band_eV": 0.92, "hole_mass_mₑ": 0.52, "hole_masses_by_direction_mₑ": {"along a": 0.24, "along b": 0.81, "along c": 2.5}, "hole_density_of_states_mass_mₑ": 0.74, "effective_density_of_valence_states_at_300_K_per_cm3": 1.6e+19, "valence_top_at": "Γ", "distance_to_the_next_valence_band_eV": 0.19}, "structure": {"cell": {"a": 3.93, "b": 6.767, "c": 8.273}, "sites": [["Ag", "4a", 0, 0, 0], ["Cu", "4c", 0, 0.4708, 0.25], ["S", "4c", 0, 0.8072, 0.25]], "relaxed_in": "r²SCAN", "starting_structure": "a measured one from the Crystallography Open Database"}, "ground_state": {"method": "r²SCAN", "program": "dft", "energy_above_hull_meV_per_atom": 17, "magnetic_order": "none"}, "notes_on_the_results": {"notes": ["The gap of these bands, 0.40 eV, is well under HSE06's with spin–orbit coupling, 1.03, so a light band's mass is probably too light.", "The remaining notes are on the crystal's structure and ground state.", "The crystal's relaxation began in space group Cmc2_1 with 6 atoms in the primitive cell, and ended within 0.03 Å of the higher symmetry of space group Cmcm."], "on_the_method": {"known_error": "These bands' gap is far from HSE06's, which our tests don't cover, and a light band's mass can then be off by a factor of two or more."}}, "run_times": {"this_property": ["r²SCAN single point with band energies, 6 runs (6 atoms, 216 k-points): from 10 s (bands at 1 k-point) to 36 s (bands at 320 k-points) on 4 vCPUs (AMD EPYC), summing to 2.6 min.", "BoltzTraP2, band interpolation and Boltzmann transport (6 atoms, 5 bands, 599 irreducible k-points): 13 s on 4 vCPUs (AMD EPYC).", "Together these used 11 vCPU-minutes."]}}